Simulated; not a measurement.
{"step": "Ru(C2H5)Cp(CO)2* → Ru(C2H4)Cp(CO)2* + H*", "abbreviations": {"Cp": "cyclopentadienyl, C5H5"}, "face": "Ru(0001)", "about": "Part of a network of reactions for the thermal atomic layer deposition of Ru on itself. The slab was cut from the crystal at rev-vdW-DF2's lattice (a = 2.711, c = 4.276 Å), and is 6.4 Å thick, with its lowest 50% of atoms held. In rev-vdW-DF2's tests of this slab with Cl, CO and an adatom, a finer k-mesh than the energies' moved an energy of adsorption by up to 0.01 eV (0.5%), a wider cell (where the site was the same) by 0.01 eV (0.6%), and more held layers by 0.07 eV (3.3%), where the percentages are of those energies' mean size.", "method": "Plane-wave PAW DFT in our DFT code. rev-vdW-DF2 made the structures and vibrations, from starts that learned potentials proposed, and r²SCAN+rVV10, optB88-vdW and RPBE are single points on those structures. optB88-vdW is close kin to rev-vdW-DF2, so their agreement shows little, and RPBE has no dispersion, so it binds large fragments too weakly. A star marks what is adsorbed. Each fragment is alone in its cell on a clean face, where a film that grows is crowded and rough. Energies are electronic, with no zero-point energy unless they say so. The slab is Ru100, with its lowest 50 atoms held, in a cell of 1.59 nm² by 25 Å, with a dipole correction. Its k-mesh is 2×2 shifted for structures and 3×3 shifted for energies, which are extrapolated from a Gaussian smearing of 0.2 eV. Each energy had a search for lower electronic states. rev-vdW-DF2's also tested for a magnet, and the other methods have spin only where it found one. Wavenumbers are with the slab held still, so by the reduced mass the stretch of a bond to one of its atoms is too low, by up to about half where that atom is much the lighter. Reactants and products are each at their lowest found, and apart, from runs that aren't among those timed here. For a metal complex that any cycle doses, a whole silane, H2, O2, O3 and N2O, that is only among the forms in which it lands from the gas. Free molecules and solids were relaxed in rev-vdW-DF2 too, in cells and meshes of their own, and each method has one cutoff for them and the slab. Atoms count as bonded within 1.22 times the sum of their covalent radii plus 0.1 Å, and hollows of different stacking aren't told apart.", "search": "The learned potential PET-MAD began 18 scans and 40 guesses with the bonds half made, and refined the lowest, which it also tried at 24 other places. Another learned potential climbed from 32 copies of the lowest tops. DFT tried 3 of the lowest paths, and a lower one may exist. Moves between sites and conformers are taken to be faster than the step. One calculator jumped between all these structures, which is the likely cause of any warning on its trajectory's energy.", "known_errors": ["Against 15 barriers of small molecules on Ru, Rh, Ir and NiAl, derived from measurements (three are those of functionals that match molecular beams, one of them RPBE), the mean absolute error was 0.41 eV (46% of the mean size) in rev-vdW-DF2, 0.50 (55%) in r²SCAN+rVV10, 0.35 (39%) in optB88-vdW and 0.16 (18%) in RPBE. On average rev-vdW-DF2 put the 7 from the gas 0.56 eV (77%) too low, the 5 splittings on the surface 0.29 eV (31%) too low and the 3 recombinations 0.28 eV (22%) too high. In rev-vdW-DF2, 29 differences between them of over 0.2 eV (0.87 on average) were 58% off, and 86% had the right sign. So rev-vdW-DF2 missed our pass mark (0.2 eV and 25%, with differences under 50% off and 85% right in sign). RPBE met it. Trends between faces are barely tested. No measured case had a halogen, a precursor or a large ligand, or was on Mo or a silicide.", "In all 26 whole reactions that were checked against tabulated enthalpies (of metal halides, carbonyls and RuO₄), all four methods put the way from the gaseous precursor to the film too far uphill, by a mean 1.6 to 1.9 eV a molecule (47% to 57% of the mean size). Their spread doesn't show this error, and how it's shared among the steps is unknown.", "A random 162 steps were searched again on PET-MAD alone, about three times as hard and from another seed. In rev-vdW-DF2 its top was over 0.1 eV lower (about 14% of a typical barrier) in 24, and that much higher in 11. Only 10 of the lower ones were converged saddles that lead to the products, and those were at most 0.5 eV lower.", "As a test of the program alone, VASP made r²SCAN+rVV10 single points on the same structures for 1099 steps of smaller fragments without spin. Its barriers differed from our DFT code's by a mean 0.004 eV (0.6% of their mean size), and by at most 0.03."], "outcome": "The top is a saddle that was converged on DFT's forces, with a negative curvature along its mode. DFT relaxations from its two sides gave the structures before and after it. Those could stop at 0.05 eV/Å, so either may be a shelf and no true minimum.", "top_above_the_reactants_eV": {"rev-vdW-DF2": 0.7, "r²SCAN+rVV10": 0.72, "optB88-vdW": 0.76, "RPBE": 0.98, "range": "0.28 eV, 35% of their mean size (0.06 eV without RPBE)"}, "top_above_the_free_molecule_eV": {"rev-vdW-DF2": -2.11, "r²SCAN+rVV10": -2.6, "optB88-vdW": -1.88, "RPBE": 0.64, "range": "3.24 eV, 179% of their mean size (0.72 eV without RPBE)", "signs": "differ, but only by RPBE's"}, "reaction_energy_eV": {"rev-vdW-DF2": -1.53, "r²SCAN+rVV10": -1.67, "optB88-vdW": -1.4, "RPBE": -1.01, "range": "0.66 eV, 47% of their mean size (0.27 eV without RPBE)", "signs": "agree"}, "rates": {"about": "By transition-state theory, at kT/h over the highest in free energy of the top and the two sides, with no tunnelling, diffusion or count of equivalent paths. Where two fragments meet, a constant is per site, and is to be multiplied by both coverages. The adsorbate's atoms vibrate harmonically on a rigid slab, with imaginary modes and those under 50 cm⁻¹ raised to that, which understates the entropy of what is loosely bound.", "°C": [200, 300, 400], "forward": {"rev-vdW-DF2_zero_point_change_to_the_top_eV": -0.19, "rev-vdW-DF2_prefactor_over_the_top_at_300_°C_per_s": "3.6e+12", "log10_rate_constant_per_s": {"rev-vdW-DF2": [7.1, 8.1, 8.8], "r²SCAN+rVV10": [6.9, 8.0, 8.7], "optB88-vdW": [6.4, 7.6, 8.4], "RPBE": [4.1, 5.6, 6.7], "range": [3.0, 2.5, 2.1], "range_without_RPBE": [0.7, 0.5, 0.4]}}, "backward": {"rev-vdW-DF2_zero_point_change_to_the_top_eV": 0.03, "rev-vdW-DF2_prefactor_over_the_top_at_300_°C_per_s": "1.3e+13", "log10_rate_constant_per_s": {"rev-vdW-DF2": [-11.1, -6.8, -3.9], "r²SCAN+rVV10": [-12.7, -8.1, -5.0], "optB88-vdW": [-10.3, -6.2, -3.3], "RPBE": [-8.6, -4.8, -2.1], "range": [4.1, 3.3, 2.9], "range_without_RPBE": [2.4, 1.9, 1.7]}}, "from_the_gas": {"about": "Of an ideal gas that is trapped at every collision, and then either leaves or takes this step, on 15 sites a nm².", "collisions_per_site_and_s_at_10_Pa": [5100.0, 4600.0, 4300.0], "log10_chance_per_collision": {"rev-vdW-DF2": [0.0, 0.0, 0.0], "r²SCAN+rVV10": [0.0, 0.0, 0.0], "optB88-vdW": [0.0, 0.0, 0.0], "RPBE": [-12.0, -11.0, -10.3], "range": [12.0, 11.0, 10.3], "range_without_RPBE": [0.0, 0.0, 0.0]}}}, "in_rev-vdW-DF2": {"apart": {"Ru(C2H5)Cp(CO)2*": "Ru to 3 Ru; C to 3 Ru (×2); O to 1 Ru (×2)", "Ru(C2H4)Cp(CO)2*": "Ru to 3 Ru; C to 1 Ru (×6); C to 3 Ru", "H*": "H to 3 Ru"}, "along_the_path": {"before": {"eV_against_the_top_on_the_structures_mesh": -0.57, "parting_C5–H6_Å": 1.13, "bonded": "Ru to 2 Ru; C to 2 Ru; O to 1 Ru (×2); C to 3 Ru"}, "top": {"eV_against_the_top_on_the_structures_mesh": 0.0, "parting_C5–H6_Å": 1.57, "bonded": "Ru to 2 Ru; C to 1 Ru; H to 1 Ru; C to 2 Ru; O to 1 Ru (×2); C to 3 Ru"}, "after": {"eV_against_the_top_on_the_structures_mesh": -1.01, "parting_C5–H6_Å": 2.87, "bonded": "Ru to 3 Ru; C to 3 Ru (×3); H to 2 Ru; H to 1 Ru; O to 1 Ru (×2)"}}, "at_the_top": {"bonds_to_the_slab_Å": {"Ru1–Ru(s)": [2.76, 2.77], "C5–Ru(s)": [2.32], "H6–Ru(s)": [1.71], "C19–Ru(s)": [1.98, 2.48], "O20–Ru(s)": [2.28], "C21–Ru(s)": [2.05, 2.12, 2.42], "O22–Ru(s)": [2.17]}, "own_bonds_Å": {"Ru1–C2": 2.23, "C2–C5": 1.52, "Ru1–C9": 2.35, "Ru1–C11": 2.3, "C9–C11": 1.43, "Ru1–C13": 2.23, "C11–C13": 1.42, "Ru1–C15": 2.21, "C13–C15": 1.44, "Ru1–C17": 2.29, "C9–C17": 1.42, "C15–C17": 1.43, "Ru1–C19": 2.0, "C19–O20": 1.23, "Ru1–C21": 2.12, "C21–O22": 1.28}, "bader_charge_e": -0.93, "bader_charges_e": {"Ru1": 0.68, "C2": -0.12, "C5": -0.15, "C9": -0.09, "C11": -0.08, "C13": -0.09, "C15": -0.1, "C17": -0.08, "C19": 0.53, "O20": -1.11, "C21": 0.32, "O22": -1.06}, "work_function_eV": {"clean": 5.29, "with_it": 4.4}, "d_band_centre_of_the_bonded_atoms_when_clean_eV": -1.46, "largest_move_of_a_slab_atom_Å": 0.09, "wavenumbers_cm-1": "975i 49 53 63 95 121 136 143 154 180 216 271 277 287 299 304 321 326 348 366 385 410 419 458 495 563 568 584 708 756 795 813 814 831 839 901 908 957 988 994 998 1032 1037 1049 1107 1124 1196 1240 1265 1336 1345 1373 1400 1405 1411 1495 1648 2898 2929 2954 2988 3077 3132 3143 3151 3160", "structure_Å": "Ru1 0.00 0.00 2.45; C2 -1.26 -1.70 3.15; H3 -1.63 -1.34 4.12; H4 -0.55 -2.52 3.32; C5 -2.48 -2.18 2.38; H6 -1.67 -3.05 1.34; H7 -3.26 -1.41 2.33; H8 -2.92 -3.07 2.87; C9 1.59 1.56 3.19; H10 2.30 2.11 2.58; C11 1.82 0.30 3.82; H12 2.71 -0.32 3.70; C13 0.67 -0.04 4.58; H14 0.55 -0.94 5.18; C15 -0.30 1.00 4.40; H16 -1.29 1.05 4.85; C17 0.28 1.99 3.55; H18 -0.20 2.92 3.22; C19 -1.71 0.80 1.76; O20 -2.55 1.58 2.20; C21 1.06 -1.59 1.52; O22 2.02 -2.21 2.06; Ru(s) -1.35 -0.14 0.05; Ru(s) 1.35 -0.09 0.03; Ru(s) -2.70 -2.49 0.09; Ru(s) -2.76 2.22 0.03; Ru(s) -0.03 -2.50 0.03; Ru(s) 2.74 -2.52 0.04"}}, "notes": ["Whatever has over nine atoms other than H is in a wider cell than the rest. Each energy is taken against its own cell's clean slab."], "doubts": ["Some of these results are doubtful; see the notes after them."], "notes_on_the_results": {"doubts": ["Ru(C2H4)Cp(CO)2* has a ligand that touches its Ru only by another atom than the usual C, which is 2.68 Å away.", "Ru(C2H4)Cp(CO)2* has a ring that lies on the slab, and holds its Ru by only one carbon, so it's well on the way to splitting."]}, "run_times": ["a search for a fragment's poses with the learned potential PET-MAD (122 atoms): 853 s on 16 vCPUs (AMD EPYC).", "a search for a step's saddles with the learned potential PET-MAD (122 atoms): 1,455 s on 16 vCPUs (AMD EPYC).", "rev-vdW-DF2 search for a saddle and its ends in our DFT code, with the learned potential PET-MAD choosing the steps (122 atoms): 2,333 s on 16 vCPUs (AMD EPYC).", "rev-vdW-DF2 relaxation of a slab in our DFT code (100 atoms): 82 s on 16 vCPUs (AMD EPYC).", "rev-vdW-DF2 single point on a slab in our DFT code, with a search for lower electronic states, 3 runs (100 to 122 atoms): 47 to 847 s each on 16 vCPUs (AMD EPYC).", "r²SCAN+rVV10 single point on a slab in our DFT code, with a search for lower electronic states, 2 runs (100 to 122 atoms): 266 to 336 s each on 16 vCPUs (AMD EPYC).", "optB88-vdW single point on a slab in our DFT code, with a search for lower electronic states, 2 runs (100 to 122 atoms): 78 to 109 s each on 16 vCPUs (AMD EPYC).", "RPBE single point on a slab in our DFT code, with a search for lower electronic states, 2 runs (100 to 122 atoms): 54 to 86 s each on 16 vCPUs (AMD EPYC).", "searches for saddles and their ends with a learned potential, and not DFT (122 atoms): 24 s on one shared H100.", "rev-vdW-DF2 force constants of an adsorbate by finite differences in our DFT code, 4 runs (122 atoms): 952 to 1,404 s each on 16 vCPUs (AMD EPYC)."]}